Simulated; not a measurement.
{"material": "amorphous Zn₅₉In₄₁ oxide", "family": "amorphous oxide semiconductors", "design": {"base": "In", "second": "Zn", "second_percent": 59, "third": null, "third_percent": 0, "fourth": null, "fourth_percent": 0}, "nominal_atomic_percent": {"In": 18.59, "O": 54.65, "Zn": 26.76}, "method": "One cell of this glass, which learned potentials quenched from the melt and DFT then relaxed. One cell's values scatter about the glass's. Springs kept the hot anions from pairing. So fast a quench leaves more disorder than a real glass has, and the composition may really crystallise or unmix. VASP then calculated the cells in r²SCAN+rVV10 at one k-point, without spin. A cell counts as relaxed if no force is over 0.15 eV/Å. A learned potential proposes how the ions follow a strain or a field, and directions in which it slides are pinned. That can leave one cell's modulus a fifth too high. The moduli are Voigt's averages, an upper bound. Neighbours are counted within 1.32 times the cation's usual distance to its three nearest anions, and their means are over the cations. The mean bond length averages each kind of bond's median. The formation energy is from the elements' crystals and molecules, whose runs had their own cutoff and k-meshes, with no correction. The electrons' responses are plain r²SCAN's. ε∞ is from our DFT code, by perturbation theory on a 3×3×3 mesh, with the cells as VASP had relaxed them. The ions' part of κ is VASP's, with Born charges from a finite field at one k-point. The spectrum is VASP's, of independent electrons on a 3×3×3 mesh, with the empty bands raised by HSE06's shift. Tauc's line is fitted where α is 30,000 to 200,000 per cm, and no gap is given where it ends well below the cells' lowest transitions. The index is at 633 nm, from our DFT code's ε∞, with that spectrum's dispersion.", "check_against_measurements": {"summary": "Against measurements on dense films and bulk glasses of oxides and oxynitrides, this method's mean error, and its root-mean-square error in a change, were: density 1% low and 5% (45 cases); Young's modulus 18% low and 21% (29 cases); index 1% high and 3% (34 cases); dielectric constant κ 3% low and 37% (76 cases); Tauc gap 13% low and 23% (31 cases, and 1 with no value). Over amorphous materials of all sorts, they were 1% high and 2% for 50 bond lengths, and 1% high and 13% for 53 coordination numbers. No formation energy or thermal conductivity was compared. Those cases had ε∞ from VASP's finite field at one k-point, so the index and κ with our DFT code's ε∞ haven't been compared with measurements.", "properties": {"density": {"bar": "met", "least_change_taken_as_resolved": "12%"}, "Young's modulus": {"bar": "missed, with an error in a change of 21% (23% among films), against a bar of 11% and 64% for predicting no change", "least_change_taken_as_resolved": "26%"}, "refractive index": {"bar": "missed, with an error in a change of 4.1% among films, against a bar of 3.5% and 19% for predicting no change", "least_change_taken_as_resolved": "7%"}, "dielectric constant κ": {"bar": "missed, with an error in a change of 37% (45% among films), against a bar of 15% and 90% for predicting no change", "least_change_taken_as_resolved": "57%"}, "mean bond length": {"bar": "missed, with an error in a change of 2.7% among films, against a bar of 2% and 22% for predicting no change", "least_change_taken_as_resolved": "4%"}, "mean coordination number": {"bar": "missed, with an error in a change of 13% (15% among films), against a bar of 10% and 69% for predicting no change", "least_change_taken_as_resolved": "17%"}}}, "atoms_in_the_cell": {"In": 18, "O": 53, "Zn": 26}, "density_g_per_cm3": 6.151, "youngs_modulus_gpa": 97.681, "mean_coordination": 4.614, "mean_bond_length_angstrom": 2.059, "formation_energy_ev_per_atom": -1.636, "static_dielectric_constant": 13.537, "refractive_index": 2.217, "bulk_modulus_gpa": 106.224, "shear_modulus_gpa": 36.266, "electronic_dielectric_constant": 4.488, "hse06_gap_between_levels_at_gamma_ev": 2.098, "failures": [], "structure_from_the_learned_potential": {"cubic_cell_side_angstrom": 10.805, "positions_angstrom": {"In": [[9.881, 6.378, 4.241], [2.294, 5.997, 3.273], [7.11, 8.68, 5.463], [8.295, 2.112, 1.407], [1.545, 6.705, 7.087], [8.879, 0.99, 7.706], [4.654, 7.595, 0.673], [0.07, 0.249, 2.295], [3.29, 9.544, 7.021], [2.208, 4.526, 9.422], [9.918, 8.827, 7.269], [5.259, 4.426, 0.304], [5.989, 5.747, 3.353], [4.948, 6.471, 8.514], [1.236, 9.177, 9.744], [2.865, 0.911, 4.663], [3.072, 2.663, 1.892], [3.273, 1.191, 9.677]], "O": [[6.879, 0.569, 1.164], [6.14, 6.124, 1.26], [7.396, 1.602, 6.239], [7.242, 10.001, 3.883], [8.98, 2.494, 9.165], [8.292, 4.468, 7.269], [5.501, 9.855, 6.841], [3.507, 3.319, 10.626], [5.106, 2.955, 6.13], [6.018, 4.718, 9.036], [8.076, 6.404, 3.179], [4.431, 1.381, 3.395], [0.571, 9.532, 0.821], [10.398, 1.93, 6.577], [3.376, 0.833, 0.899], [0.152, 6.473, 2.369], [3.015, 9.571, 4.674], [1.673, 4.127, 2.577], [0.501, 5.036, 7.768], [1.488, 1.49, 3.141], [3.526, 7.457, 7.165], [10.392, 10.215, 8.839], [8.627, 5.705, 10.386], [3.293, 7.441, 2.278], [8.974, 7.468, 8.529], [3.973, 5.449, 4.596], [7.629, 10.715, 9.196], [8.97, 7.448, 5.779], [9.184, 1.551, 3.359], [10.175, 4.325, 4.798], [5.292, 9.229, 1.794], [6.908, 3.087, 0.127], [5.624, 7.657, 4.265], [3.485, 4.753, 7.744], [3.069, 0.765, 6.739], [5.965, 8.0, 9.719], [0.425, 4.375, 10.463], [9.979, 1.135, 0.581], [6.935, 3.981, 4.247], [9.147, 3.965, 1.93], [8.588, 10.094, 6.37], [10.607, 9.347, 3.479], [3.046, 9.94, 9.132], [1.605, 2.266, 8.983], [1.178, 6.751, 4.933], [8.602, 8.752, 0.801], [3.814, 6.081, 10.27], [5.148, 1.574, 8.752], [4.749, 3.962, 2.364], [1.12, 8.827, 6.68], [2.105, 2.846, 5.434], [1.086, 7.206, 9.163], [6.273, 7.012, 6.886]], "Zn": [[7.057, 3.517, 6.191], [8.762, 3.482, 3.808], [8.215, 5.669, 1.432], [10.112, 3.841, 6.788], [4.656, 6.866, 5.718], [1.17, 8.799, 4.668], [7.293, 9.527, 2.045], [0.743, 3.126, 4.099], [0.094, 4.717, 1.484], [4.939, 3.41, 8.122], [10.704, 2.461, 9.976], [7.875, 7.544, 10.176], [9.225, 10.27, 10.44], [10.321, 5.991, 9.369], [10.348, 8.214, 1.796], [8.073, 6.341, 7.191], [5.543, 1.024, 6.777], [1.42, 1.855, 7.093], [6.311, 9.487, 8.545], [7.919, 4.112, 9.36], [5.025, 0.352, 1.758], [6.614, 1.332, 10.073], [3.465, 4.075, 5.866], [8.313, 0.529, 4.76], [5.435, 2.862, 3.932], [4.239, 8.768, 3.395]]}}, "structure_relaxed_by_dft": {"cubic_cell_side_angstrom": 10.76, "positions_angstrom": {"In": [[9.838, 6.366, 4.216], [2.278, 5.969, 3.247], [7.074, 8.638, 5.432], [8.28, 2.106, 1.4], [1.539, 6.676, 7.051], [8.83, 0.979, 7.675], [4.607, 7.584, 0.643], [0.073, 0.222, 2.298], [3.28, 9.505, 6.988], [2.187, 4.513, 9.387], [9.885, 8.803, 7.243], [5.23, 4.414, 0.304], [5.95, 5.743, 3.333], [4.923, 6.435, 8.47], [1.236, 9.15, 9.709], [2.866, 0.914, 4.648], [3.064, 2.636, 1.878], [3.268, 1.168, 9.633]], "O": [[6.895, 0.551, 1.151], [6.102, 6.123, 1.242], [7.369, 1.614, 6.206], [7.205, 9.964, 3.862], [8.893, 2.433, 9.175], [8.283, 4.443, 7.266], [5.473, 9.8, 6.766], [3.497, 3.287, 10.56], [5.078, 2.948, 6.103], [5.985, 4.693, 8.996], [8.032, 6.433, 3.172], [4.436, 1.371, 3.384], [0.608, 9.479, 0.842], [10.346, 1.901, 6.543], [3.367, 0.803, 0.896], [0.169, 6.432, 2.354], [3.001, 9.543, 4.663], [1.67, 4.095, 2.551], [0.513, 5.009, 7.745], [1.492, 1.464, 3.124], [3.51, 7.427, 7.148], [10.365, 10.207, 8.8], [8.581, 5.684, 10.345], [3.285, 7.41, 2.267], [8.937, 7.465, 8.507], [3.956, 5.428, 4.56], [7.596, 10.644, 9.144], [8.949, 7.419, 5.764], [9.178, 1.55, 3.347], [10.141, 4.322, 4.779], [5.278, 9.189, 1.767], [6.865, 3.083, 0.165], [5.589, 7.639, 4.241], [3.462, 4.742, 7.71], [3.085, 0.776, 6.73], [5.916, 7.969, 9.668], [0.402, 4.342, 10.41], [9.96, 1.122, 0.589], [6.902, 4.006, 4.253], [9.086, 3.963, 1.948], [8.533, 10.049, 6.346], [10.527, 9.278, 3.47], [3.069, 9.869, 9.104], [1.599, 2.244, 8.948], [1.181, 6.719, 4.916], [8.581, 8.697, 0.792], [3.764, 6.05, 10.225], [5.142, 1.539, 8.709], [4.716, 3.96, 2.356], [1.129, 8.811, 6.656], [2.087, 2.832, 5.404], [1.072, 7.182, 9.12], [6.255, 6.984, 6.853]], "Zn": [[7.018, 3.53, 6.194], [8.709, 3.464, 3.828], [8.163, 5.663, 1.434], [10.093, 3.823, 6.75], [4.62, 6.848, 5.687], [1.163, 8.766, 4.64], [7.269, 9.452, 2.038], [0.723, 3.097, 4.065], [0.079, 4.674, 1.475], [4.892, 3.374, 8.102], [10.655, 2.427, 9.924], [7.816, 7.517, 10.126], [9.168, 10.233, 10.393], [10.266, 5.975, 9.341], [10.303, 8.149, 1.76], [8.053, 6.313, 7.173], [5.522, 1.014, 6.721], [1.417, 1.847, 7.058], [6.275, 9.442, 8.477], [7.882, 4.09, 9.337], [5.043, 0.36, 1.744], [6.608, 1.334, 10.023], [3.438, 4.07, 5.841], [8.285, 0.532, 4.734], [5.407, 2.874, 3.936], [4.213, 8.762, 3.368]]}}, "run_times": ["r²SCAN response to a field in our DFT code, 4 runs (97 atoms): 29 to 43 s each on one H100."]}